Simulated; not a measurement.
{"material": "amorphous SiO₂/largely crystalline HfO₂ with an oxide layer of 75% Sc and 25% Al", "family": "dipole layers between amorphous silica and largely crystalline hafnia", "design": {"dopant": "Sc", "codopant": "Al", "share": 25}, "added_cations_1e14_per_cm2": {"Al": 1.81, "Sc": 5.44}, "method": "Learned potentials made this structure. NEP89 quenched the two films, and PET-MAD relaxed them, and then, with every mass set to 25 u, melted the middle of the stack at 5000 K, held it at 3200 K for 4.5 ps, cooled it to 1400 K in 9 ps and then to 100 K, and relaxed it. r²SCAN at 500 eV (PAW, Γ point, dipole correction) then relaxed it for up to 12 steps, towards 0.12 eV/Å. Atoms tagged 0 stayed where the potentials put them, and those tagged 2 moved as one body. The undoped stacks' and crystalline oxides' values were calculated beforehand in the DFT code, with the same PAW files. A threshold shift is the vacuum step of a blank, which is the same stack with a layer of HfO₂, less this stack's.", "check_against_measurements": "This method missed its check: for six elements, differences between mean shifts were 0.32 V off, where 0.25 was allowed and predicting no change gives 0.44. That supports a large change's direction, and not its size. The other quantities are unchecked. Measured with Al alone, in other stacks: +40 mV for each 10¹⁴/cm² (Suarez-Segovia et al., IEEE Electron Device Letters), and +0.12 V for 0.56 nm of its oxide (Zheng et al., IEEE Transactions on Electron Devices, 2022). Measured with Sc alone, in other stacks: −0.05 V for a whole film of its oxide, with fixed charge taken out (Adachi et al., ECS Transactions 11(4), 157, 2007).", "limits": "There is no silicon channel, gate metal or fixed charge, and the layer was put at the interface by hand. The potentials have no explicit long-range electrostatics. PET-MAD's energies favour large dipoles more than r²SCAN's do, so it probably exaggerates differences between layers. The slab's free faces can set its gap. The melt's height is fixed by an assumed volume for each oxide, which the added thickness mostly repeats.", "note": "This is one small glass. Its step scatters from glass to glass by 0.6 to 1.2 V, depending on the layer, so only the mean of many is a prediction. A state's shares are as the DFT code divides it among the atoms, and another division would give other shares.", "zero_of_the_shifts": "The blank only adds HfO₂ to HfO₂, which should shift nothing, yet its vacuum step lies 0.26 ± 0.05 V from that of the stack with no layer, for an unknown cause. So the zero of these shifts is unsure by about that much, and those from the blank were mostly more negative than the measured ones. This layer's mean shift is negative from the blank and positive from the stack with no layer, so the calculation doesn't show which way it moves a threshold.", "threshold_shift_of_all_cells_V": {"mean": -0.063, "standard_error": 0.067, "cells": 127, "mean_from_the_stack_with_no_layer": 0.198}, "r2SCAN": {"vacuum_step_hafnia_less_silica_eV": -1.518, "slab_gap_eV": 3.526, "highest_filled_state_shares": {"O": 0.95, "Si": 0.03, "Hf": 0.0, "Sc": 0.03, "Al": 0.0}, "lowest_empty_state_shares": {"O": 0.4, "Si": 0.0, "Hf": 0.6, "Sc": 0.0, "Al": 0.0}, "threshold_shift_V": -0.159, "largest_force_left_eV_per_angstrom": 0.066, "dopants": {"Al": {"effective_coordination_number": 4.22, "oxygen_bond_angstrom": 1.819, "share_of_its_oxygens_on_Si": 0.5, "share_of_its_oxygens_on_Hf": 0.33}, "Sc": {"effective_coordination_number": 4.82, "oxygen_bond_angstrom": 2.052, "share_of_its_oxygens_on_Si": 0.43, "share_of_its_oxygens_on_Hf": 0.63}}, "Si_O_Si_bridges": 39, "oxygens_on_one_Si": 17, "O_O_bonds": 0}, "structure_from_the_learned_potentials": {"cell_angstrom": [10.5, 10.5, 29.0], "elements": "O O O O Si O O Si Si Si O O Si O O O O Si Si O O O O O Si Si O Si O O O O O Si Si Si O Si Si Si Si O O O O O O Si O O O O O O O O O O Si Si Si O O Si O O Si O O O Si O O O Hf O O Hf O O O Hf O O Hf O Hf Hf O O O O Hf Hf Hf O O O Hf Hf O O O O O O O Hf Hf Hf Hf O O Hf Hf O O O O Hf O O Hf Hf O Hf O Hf O O O Hf O O O O O O Hf O O O O O Sc O O O Sc O Al Sc O O Sc O Sc O Sc Al O O O O", "tags": "01001011111001110110111010011010100000000111001001101010000100000110111021211212122221222112111221122222221111111222111112112112121212122222121111111111111111111111", "positions_angstrom": [[6.782, 2.084, 7.574], [9.234, 8.957, 10.651], [2.41, 1.189, 8.372], [6.141, 0.869, 5.335], [2.13, 4.764, 12.186], [6.708, 7.78, 6.603], [5.871, 7.159, 12.105], [9.097, 2.463, 11.377], [10.372, 4.956, 9.906], [6.871, 7.105, 13.401], [3.448, 0.952, 13.93], [4.824, 8.987, 5.456], [7.979, 6.825, 7.021], [4.902, 2.229, 12.134], [4.76, 6.142, 9.891], [2.428, 3.167, 12.384], [10.348, 5.186, 8.256], [2.417, 0.336, 9.774], [9.089, 7.671, 9.833], [9.706, 1.882, 7.977], [1.242, 0.549, 10.784], [7.008, 5.526, 13.944], [9.575, 6.299, 10.441], [5.014, 4.557, 7.772], [4.752, 2.052, 10.505], [10.426, 5.354, 6.641], [1.465, 5.712, 6.189], [0.863, 3.094, 16.662], [2.289, 9.275, 9.289], [2.702, 5.34, 8.467], [9.526, 3.68, 10.363], [10.083, 3.88, 6.084], [10.09, 1.901, 12.486], [9.359, 0.531, 8.811], [7.016, 2.098, 5.962], [4.957, 0.007, 6.063], [5.346, 5.989, 5.513], [6.513, 0.741, 8.431], [1.21, 9.049, 8.095], [5.143, 7.518, 6.123], [9.977, 2.309, 6.43], [8.434, 7.521, 13.166], [10.294, 9.428, 13.497], [0.223, 3.576, 15.307], [9.336, 6.486, 6.146], [7.905, 10.429, 8.45], [3.786, 0.765, 10.462], [2.366, 6.455, 7.34], [0.948, 1.643, 6.096], [6.229, 8.159, 14.448], [6.092, 1.411, 9.85], [7.331, 5.355, 7.21], [1.457, 5.414, 13.527], [8.602, 1.874, 5.622], [4.125, 3.435, 9.866], [1.222, 7.476, 7.885], [6.362, 3.542, 5.561], [3.753, 7.246, 6.986], [2.174, 0.802, 6.776], [4.994, 5.93, 11.493], [5.979, 4.816, 6.491], [10.334, 9.829, 8.37], [5.356, 10.391, 7.66], [4.13, 4.898, 9.088], [1.809, 9.721, 6.747], [3.475, 5.696, 12.069], [3.598, 2.361, 13.202], [3.577, 0.885, 5.955], [9.116, 1.105, 10.332], [5.87, 4.635, 11.672], [9.548, 8.22, 14.184], [8.545, 7.534, 8.341], [7.606, 5.635, 21.839], [9.279, 5.563, 16.158], [2.354, 6.754, 22.136], [2.328, 7.061, 19.99], [7.632, 1.817, 18.053], [9.356, 1.503, 22.137], [9.355, 9.549, 19.899], [7.604, 8.161, 21.647], [2.544, 9.588, 19.366], [4.104, 4.17, 23.236], [4.096, 2.914, 21.652], [5.854, 8.127, 23.598], [2.354, 1.505, 22.137], [7.762, 7.221, 18.028], [5.856, 6.753, 22.13], [4.104, 9.42, 23.233], [2.357, 5.32, 23.665], [7.548, 4.623, 17.956], [9.326, 7.037, 20.001], [0.601, 8.161, 21.649], [7.659, 8.46, 19.594], [2.14, 0.559, 17.898], [4.115, 3.112, 19.47], [5.858, 5.319, 23.659], [0.602, 2.911, 21.654], [5.78, 4.248, 19.732], [6.05, 0.552, 18.125], [5.855, 1.503, 22.135], [9.355, 2.876, 23.607], [2.352, 8.127, 23.605], [5.854, 0.067, 23.662], [2.356, 0.069, 23.663], [4.104, 0.388, 21.843], [7.604, 2.911, 21.651], [7.732, 9.753, 17.909], [9.356, 5.838, 18.273], [7.566, 3.186, 19.53], [0.611, 3.162, 19.59], [4.067, 8.304, 19.598], [2.932, 10.067, 16.52], [4.401, 1.764, 17.858], [0.604, 9.416, 23.234], [7.605, 9.415, 23.232], [9.355, 0.066, 23.664], [4.221, 3.476, 14.212], [0.473, 9.921, 18.008], [4.029, 7.055, 18.047], [7.357, 4.92, 15.872], [5.648, 9.954, 16.398], [7.605, 0.386, 21.845], [2.379, 5.829, 18.098], [6.967, 8.379, 16.322], [9.354, 8.124, 23.602], [0.632, 8.483, 19.501], [2.389, 4.345, 19.609], [7.606, 4.169, 23.232], [4.131, 4.45, 17.704], [9.354, 5.318, 23.661], [0.698, 4.362, 17.763], [0.605, 4.168, 23.238], [9.4, 4.332, 19.655], [5.854, 2.878, 23.603], [5.704, 9.531, 19.41], [0.605, 0.384, 21.844], [0.607, 5.633, 21.845], [2.353, 2.878, 23.609], [9.357, 6.752, 22.132], [4.096, 8.163, 21.649], [9.424, 1.819, 20.021], [4.104, 5.637, 21.844], [0.254, 1.961, 17.735], [6.365, 3.267, 15.545], [9.301, 0.486, 18.447], [6.154, 6.368, 16.407], [5.883, 7.057, 20.012], [2.279, 1.794, 19.797], [4.339, 3.113, 16.172], [0.216, 7.134, 14.612], [2.037, 6.914, 14.507], [3.98, 9.742, 14.927], [0.593, 6.979, 18.122], [5.868, 1.736, 19.99], [6.314, 3.552, 13.162], [8.725, 8.601, 15.533], [5.76, 5.813, 18.379], [2.345, 2.476, 16.583], [10.271, 0.035, 11.901], [0.312, 5.354, 15.187], [7.706, 2.744, 12.103], [3.15, 8.14, 14.281], [1.244, 4.949, 10.803], [1.936, 5.874, 16.005]]}, "structure_after_r2SCAN": {"cell_angstrom": [10.5, 10.5, 29.0], "elements": "O O O O Si O O Si Si Si O O Si O O O O Si Si O O O O O Si Si O Si O O O O O Si Si Si O Si Si Si Si O O O O O O Si O O O O O O O O O O Si Si Si O O Si O O Si O O O Si O O O Hf O O Hf O O O Hf O O Hf O Hf Hf O O O O Hf Hf Hf O O O Hf Hf O O O O O O O Hf Hf Hf Hf O O Hf Hf O O O O Hf O O Hf Hf O Hf O Hf O O O Hf O O O O O O Hf O O O O O Sc O O O Sc O Al Sc O O Sc O Sc O Sc Al O O O O", "tags": "01001011111001110110111010011010100000000111001001101010000100000110111021211212122221222112111221122222221111111222111112112112121212122222121111111111111111111111", "positions_angstrom": [[6.782, 2.084, 7.574], [9.252, 8.978, 10.644], [2.41, 1.189, 8.372], [6.141, 0.869, 5.335], [2.071, 4.791, 12.164], [6.708, 7.78, 6.603], [5.76, 7.243, 12.096], [9.012, 2.496, 11.351], [10.321, 4.96, 9.896], [6.766, 7.209, 13.382], [3.418, 1.012, 13.929], [4.824, 8.987, 5.456], [7.979, 6.825, 7.021], [4.871, 2.268, 12.133], [4.744, 6.162, 9.872], [2.386, 3.197, 12.355], [10.348, 5.186, 8.256], [2.392, 0.347, 9.773], [9.08, 7.692, 9.832], [9.706, 1.882, 7.977], [1.172, 0.581, 10.723], [6.93, 5.642, 13.934], [9.548, 6.317, 10.434], [5.014, 4.557, 7.772], [4.727, 2.054, 10.507], [10.426, 5.354, 6.641], [1.465, 5.712, 6.189], [0.796, 3.183, 16.622], [2.281, 9.284, 9.296], [2.702, 5.34, 8.467], [9.431, 3.71, 10.338], [10.083, 3.88, 6.084], [10.029, 1.968, 12.456], [9.359, 0.531, 8.811], [7.016, 2.098, 5.962], [4.957, 0.007, 6.063], [5.346, 5.989, 5.513], [6.513, 0.741, 8.431], [1.21, 9.049, 8.095], [5.143, 7.518, 6.123], [9.977, 2.309, 6.43], [8.317, 7.647, 13.114], [10.212, 9.518, 13.502], [0.129, 3.644, 15.272], [9.336, 6.486, 6.146], [7.905, 10.429, 8.45], [3.74, 0.781, 10.501], [2.366, 6.455, 7.34], [0.948, 1.643, 6.096], [6.126, 8.263, 14.435], [6.057, 1.402, 9.845], [7.331, 5.355, 7.21], [1.396, 5.44, 13.502], [8.602, 1.874, 5.622], [4.118, 3.442, 9.868], [1.222, 7.476, 7.885], [6.362, 3.542, 5.561], [3.753, 7.246, 6.986], [2.174, 0.802, 6.776], [4.919, 5.992, 11.483], [5.979, 4.816, 6.491], [10.334, 9.829, 8.37], [5.356, 10.391, 7.66], [4.13, 4.898, 9.088], [1.809, 9.721, 6.747], [3.396, 5.744, 12.027], [3.554, 2.409, 13.18], [3.577, 0.885, 5.955], [9.057, 1.128, 10.322], [5.803, 4.709, 11.7], [9.456, 8.289, 14.137], [8.545, 7.534, 8.341], [7.552, 5.781, 21.801], [9.214, 5.644, 16.124], [2.3, 6.9, 22.098], [2.27, 7.192, 19.954], [7.576, 1.94, 18.022], [9.302, 1.648, 22.099], [9.293, 9.676, 19.864], [7.55, 8.307, 21.609], [2.5, 9.717, 19.325], [4.05, 4.316, 23.198], [4.042, 3.06, 21.614], [5.8, 8.273, 23.56], [2.3, 1.651, 22.099], [7.716, 7.338, 17.992], [5.802, 6.899, 22.092], [4.049, 9.565, 23.195], [2.303, 5.466, 23.627], [7.478, 4.742, 17.933], [9.273, 7.166, 19.964], [0.547, 8.306, 21.611], [7.6, 8.583, 19.554], [2.083, 0.662, 17.852], [4.049, 3.231, 19.431], [5.803, 5.464, 23.621], [0.548, 3.057, 21.616], [5.713, 4.369, 19.707], [5.996, 0.671, 18.083], [5.801, 1.649, 22.097], [9.301, 3.021, 23.569], [2.298, 8.273, 23.567], [5.8, 0.213, 23.624], [2.301, 0.215, 23.625], [4.05, 0.534, 21.805], [7.55, 3.057, 21.613], [7.672, 9.87, 17.869], [9.29, 5.963, 18.238], [7.51, 3.308, 19.491], [0.554, 3.278, 19.549], [4.006, 8.424, 19.561], [2.88, 10.148, 16.498], [4.342, 1.872, 17.819], [0.55, 9.562, 23.196], [7.551, 9.561, 23.194], [9.301, 0.212, 23.626], [4.163, 3.543, 14.176], [0.417, 10.026, 17.979], [3.964, 7.167, 18.011], [7.285, 5.029, 15.853], [5.588, 10.072, 16.363], [7.551, 0.532, 21.807], [2.316, 5.946, 18.048], [6.895, 8.487, 16.297], [9.3, 8.27, 23.564], [0.572, 8.6, 19.461], [2.327, 4.478, 19.569], [7.552, 4.315, 23.194], [4.068, 4.553, 17.667], [9.3, 5.464, 23.623], [0.654, 4.454, 17.717], [0.551, 4.313, 23.2], [9.35, 4.459, 19.61], [5.8, 3.024, 23.565], [5.641, 9.651, 19.364], [0.551, 0.53, 21.806], [0.553, 5.779, 21.807], [2.299, 3.024, 23.571], [9.303, 6.898, 22.094], [4.042, 8.309, 21.611], [9.368, 1.947, 19.986], [4.05, 5.783, 21.806], [0.195, 2.064, 17.704], [6.297, 3.378, 15.534], [9.242, 0.602, 18.408], [6.089, 6.48, 16.384], [5.827, 7.183, 19.972], [2.228, 1.922, 19.76], [4.269, 3.204, 16.141], [0.113, 7.176, 14.509], [1.946, 6.978, 14.444], [3.928, 9.785, 14.901], [0.531, 7.089, 18.091], [5.815, 1.859, 19.949], [6.256, 3.61, 13.168], [8.65, 8.644, 15.502], [5.681, 5.92, 18.351], [2.28, 2.568, 16.535], [10.221, 0.098, 11.889], [0.23, 5.415, 15.132], [7.624, 2.768, 12.088], [3.049, 8.214, 14.231], [1.186, 4.939, 10.788], [1.846, 5.972, 15.959]]}, "run_times": ["melt and quench of 2 cells with the learned potential PET-MAD, 64 runs (164 atoms): 2,057 to 5,938 s each on 4 vCPUs (AMD EPYC, Intel Xeon).", "r²SCAN relaxation, 128 runs (164 atoms): 103 to 852 s each on 16 vCPUs (AMD EPYC, Intel Xeon).", "HSE06 single point, 4 runs (164 atoms): 403 to 654 s each on 16 vCPUs (AMD EPYC)."]}